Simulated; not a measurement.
{"formula": "Ti2GeC", "space_group": "P6_3/mmc", "property": "the elastic constants, and the bulk, shear and Young's moduli", "method": {"name": "small strains, starting from the crystal as relaxed in RPBE", "program": "our DFT code", "run_in": "RPBE", "as_run": ["Our DFT code strained the relaxed crystal, in RPBE."], "in_general": "The cell is strained slightly along each independent direction, its atoms are relaxed, and the elastic constants are read from the stresses, in the ground state's own method and magnetic order. The moduli are Hill's means for a dense polycrystal at 0 K. They say how a perfect crystal gives at first, and nothing of when it yields or breaks. Our DFT code, VASP or ABINIT gives the forces and stresses, and our own scripts fit the constants to them. Outside our DFT code they also relax the atoms, and they correct VASP's stress for its cutoff."}, "notes": ["Our DFT code strained the relaxed crystal, in RPBE."], "values": {"bulk_modulus_in_GPa": 146, "shear_modulus_in_GPa": 101, "Young's_modulus_in_GPa": 247}, "structure": {"cell": {"a": 3.109, "c": 13.12}, "sites": [["Ti", "4f", "1/3", "2/3", 0.5884], ["Ge", "2c", "1/3", "2/3", 0.25], ["C", "2a", 0, 0, 0]], "relaxed_in": "RPBE", "starting_structure": "a calculated one from the Materials Project"}, "notes_on_the_results": {"notes": ["Elastic constants in GPa (atoms relaxed under strains of about 2%, x along a and y in the plane of a and b): C₁₁ = 272, C₁₂ = 71.3, C₁₃ = 87.6, C₃₃ = 273, C₄₄ = 109.", "A polycrystal, by Hill's mean: bulk modulus 146 GPa, shear modulus 101 GPa, Young's modulus 247 GPa, Poisson's ratio 0.22."]}, "run_times": {"this_calculation": ["Our DFT code, RPBE relaxation in a fixed cell for the elastic constants, 4 runs (8 atoms, 2,904 k-points): from 7 s (3 steps) to 75 s (4 steps) on 16 vCPUs, summing to 2.6 min."]}}